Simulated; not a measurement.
{"step": "CCHCHCHC* → CHCHC* + CHC*", "face": "Rh(211)", "about": "Part of a network of reactions for the thermal atomic layer deposition of Rh on itself. The slab was cut from the crystal at rev-vdW-DF2's lattice (a = 3.811 Å), and is 8.4 Å thick, with its lowest 50% of atoms held. It has (111) terraces three atoms wide, between (100) steps. In rev-vdW-DF2's tests of this slab with Cl, CO and an adatom, a finer k-mesh than the energies' moved an energy of adsorption by up to 0.02 eV (1.3%), a wider cell (where the site was the same) by 0.006 eV (0.4%), and more held layers by 0.03 eV (1.7%), where the percentages are of those energies' mean size. The clean slab has no moment in rev-vdW-DF2, but r²SCAN+rVV10 has a magnetic state that is 2 meV an atom lower, which isn't used.", "method": "Plane-wave PAW DFT in our DFT code. rev-vdW-DF2 made the structures and vibrations, from starts that learned potentials proposed, and r²SCAN+rVV10, optB88-vdW and RPBE are single points on those structures. optB88-vdW is close kin to rev-vdW-DF2, so their agreement shows little, and RPBE has no dispersion, so it binds large fragments too weakly. A star marks what is adsorbed. Each fragment is alone in its cell on a clean face, where a film that grows is crowded and rough. Energies are electronic, with no zero-point energy unless they say so. The slab is Rh72, with its lowest 36 atoms held, in a cell of 1.07 nm² by 25 Å, with a dipole correction. Its k-mesh is 2×2 shifted for structures and 3×3 for energies, which are extrapolated from a Gaussian smearing of 0.2 eV. Each energy had a search for lower electronic states. rev-vdW-DF2's also tested for a magnet, and the other methods have spin only where it found one. Wavenumbers are with the slab held still, so by the reduced mass the stretch of a bond to one of its atoms is too low, by up to about half where that atom is much the lighter. Reactants and products are each at their lowest found, and apart, from runs that aren't among those timed here. Atoms count as bonded within 1.22 times the sum of their covalent radii plus 0.1 Å, and hollows of different stacking aren't told apart.", "search": "The learned potential PET-MAD began 18 scans and 40 guesses with the bonds half made, and refined the lowest, which it also tried at 24 other places. Another learned potential climbed from 32 copies of the lowest tops. DFT tried 2 of the lowest paths, and a lower one may exist. Moves between sites and conformers are taken to be faster than the step. One calculator jumped between all these structures, which is the likely cause of any warning on its trajectory's energy.", "known_errors": ["Against 15 barriers of small molecules on Ru, Rh, Ir and NiAl, derived from measurements (three are those of functionals that match molecular beams, one of them RPBE), the mean absolute error was 0.41 eV (46% of the mean size) in rev-vdW-DF2, 0.50 (55%) in r²SCAN+rVV10, 0.35 (39%) in optB88-vdW and 0.16 (18%) in RPBE. On average rev-vdW-DF2 put the 7 from the gas 0.56 eV (77%) too low, the 5 splittings on the surface 0.29 eV (31%) too low and the 3 recombinations 0.28 eV (22%) too high. In rev-vdW-DF2, 29 differences between them of over 0.2 eV (0.87 on average) were 58% off, and 86% had the right sign. So rev-vdW-DF2 missed our pass mark (0.2 eV and 25%, with differences under 50% off and 85% right in sign). RPBE met it. Trends between faces are barely tested. No measured case had a halogen, a precursor or a large ligand, or was on Mo or a silicide.", "A random 162 steps were searched again on PET-MAD alone, about three times as hard and from another seed. In rev-vdW-DF2 its top was over 0.1 eV lower (about 14% of a typical barrier) in 24, and that much higher in 11. Only 10 of the lower ones were converged saddles that lead to the products, and those were at most 0.5 eV lower.", "As a test of the program alone, VASP made r²SCAN+rVV10 single points on the same structures for 1099 steps of smaller fragments without spin. Its barriers differed from our DFT code's by a mean 0.004 eV (0.6% of their mean size), and by at most 0.03."], "outcome": "The top is a saddle that was converged on DFT's forces, with a negative curvature along its mode. DFT relaxations from its two sides gave the structures before and after it. Those could stop at 0.05 eV/Å, so either may be a shelf and no true minimum.", "top_above_the_reactants_eV": {"rev-vdW-DF2": 1.17, "r²SCAN+rVV10": 1.15, "optB88-vdW": 1.24, "RPBE": 1.22, "range": "0.09 eV, 8% of their mean size (0.09 eV without RPBE)"}, "reaction_energy_eV": {"rev-vdW-DF2": -0.08, "r²SCAN+rVV10": -0.24, "optB88-vdW": -0.01, "RPBE": -0.09, "range": "0.23 eV, 219% of their mean size (0.23 eV without RPBE)", "signs": "too near zero to tell"}, "rates": {"about": "By transition-state theory, at kT/h over the highest in free energy of the top and the two sides, with no tunnelling, diffusion or count of equivalent paths. Where two fragments meet, a constant is per site, and is to be multiplied by both coverages. The adsorbate's atoms vibrate harmonically on a rigid slab, with imaginary modes and those under 50 cm⁻¹ raised to that, which understates the entropy of what is loosely bound.", "°C": [200, 300, 400], "forward": {"rev-vdW-DF2_zero_point_change_to_the_top_eV": -0.09, "rev-vdW-DF2_prefactor_over_the_top_at_300_°C_per_s": "9.5e+12", "log10_rate_constant_per_s": {"rev-vdW-DF2": [1.4, 3.5, 5.0], "r²SCAN+rVV10": [1.6, 3.7, 5.1], "optB88-vdW": [0.7, 2.9, 4.4], "RPBE": [0.9, 3.0, 4.6], "range": [0.9, 0.8, 0.7], "range_without_RPBE": [0.9, 0.8, 0.7]}}, "backward": {"rev-vdW-DF2_zero_point_change_to_the_top_eV": 0.0, "rev-vdW-DF2_prefactor_over_the_top_at_300_°C_per_s": "5.7e+12", "log10_rate_constant_per_s": {"rev-vdW-DF2": [-0.5, 1.8, 3.4], "r²SCAN+rVV10": [-2.1, 0.5, 2.3], "optB88-vdW": [-0.6, 1.7, 3.4], "RPBE": [-1.3, 1.2, 2.9], "range": [1.6, 1.3, 1.1], "range_without_RPBE": [1.6, 1.3, 1.1]}}}, "in_rev-vdW-DF2": {"apart": {"CCHCHCHC*": "C to 3 Rh (×2); C to 1 Rh (×2); C to 2 Rh", "CHC*": "C to 3 Rh; C to 2 Rh", "CHCHC*": "C to 3 Rh; C to 1 Rh; C to 2 Rh"}, "along_the_path": {"before": {"eV_against_the_top_on_the_structures_mesh": -1.07, "parting_C4–C6_Å": 1.45, "bonded": "C to 3 Rh (×2); C to 2 Rh (×2); C to 1 Rh"}, "top": {"eV_against_the_top_on_the_structures_mesh": 0.0, "parting_C4–C6_Å": 2.01, "bonded": "C to 3 Rh (×2); C to 1 Rh (×2); C to 2 Rh"}, "after": {"eV_against_the_top_on_the_structures_mesh": -0.92, "parting_C4–C6_Å": 2.92, "bonded": "C to 3 Rh (×2); C to 1 Rh; C to 2 Rh (×2)"}}, "at_the_top": {"bonds_to_the_slab_Å": {"C1–Rh(s)": [1.97, 1.98, 2.04], "C2–Rh(s)": [2.4], "C4–Rh(s)": [1.97], "C6–Rh(s)": [2.18, 2.2], "C8–Rh(s)": [2.02, 2.02, 2.03]}, "own_bonds_Å": {"C1–C2": 1.44, "C2–H3": 1.1, "C2–C4": 1.42, "C4–H5": 1.1, "C6–H7": 1.1, "C6–C8": 1.43}, "bader_charge_e": -0.83, "bader_charges_e": {"C1": -0.31, "C2": -0.07, "H3": 0.07, "C4": -0.14, "H5": 0.07, "C6": -0.22, "H7": 0.08, "C8": -0.31}, "work_function_eV": {"clean": 5.15, "with_it": 4.62}, "d_band_centre_of_the_bonded_atoms_when_clean_eV": -1.77, "largest_move_of_a_slab_atom_Å": 0.22, "wavenumbers_cm-1": "493i 208 267 331 377 398 427 482 484 505 545 666 705 740 853 1010 1017 1113 1125 1203 1314 2990 2999 3041", "structure_Å": "C1 0.00 0.00 0.07; C2 -0.56 -0.51 1.30; H3 -0.87 0.21 2.06; C4 -0.35 -1.87 1.63; H5 -0.50 -2.23 2.65; C6 1.39 -2.71 1.06; H7 1.72 -2.88 2.09; C8 2.13 -1.93 0.12; Rh(s) -1.21 0.49 -1.41; Rh(s) 0.89 -1.21 -1.31; Rh(s) 1.25 1.37 -0.58; Rh(s) -2.50 -1.26 0.10; Rh(s) -0.52 -3.08 0.09; Rh(s) 1.61 -4.66 0.07; Rh(s) 3.02 -2.96 -1.37; Rh(s) 3.37 -0.45 -0.51"}}, "run_times": ["a search for a fragment's poses with the learned potential PET-MAD (80 atoms): 550 s on 16 vCPUs (AMD EPYC).", "a search for a step's saddles with the learned potential PET-MAD (80 atoms): 816 s on 16 vCPUs (Intel Xeon).", "rev-vdW-DF2 search for a saddle and its ends in our DFT code, with the learned potential PET-MAD choosing the steps (80 atoms): 1,137 s on 16 vCPUs (Intel Xeon).", "rev-vdW-DF2 relaxation of a slab in our DFT code (72 atoms): 34 s on 16 vCPUs (AMD EPYC).", "rev-vdW-DF2 single point on a slab in our DFT code, with a search for lower electronic states, 3 runs (72 to 80 atoms): 25 to 734 s each on 16 vCPUs (AMD EPYC, Intel Xeon).", "r²SCAN+rVV10 single point on a slab in our DFT code, with a search for lower electronic states, 2 runs (72 to 80 atoms): 122 to 303 s each on 16 vCPUs (AMD EPYC).", "optB88-vdW single point on a slab in our DFT code, with a search for lower electronic states, 2 runs (72 to 80 atoms): 38 to 210 s each on 16 vCPUs (AMD EPYC, Intel Xeon).", "RPBE single point on a slab in our DFT code, with a search for lower electronic states, 2 runs (72 to 80 atoms): 29 to 48 s each on 16 vCPUs (AMD EPYC).", "searches for saddles and their ends with a learned potential, and not DFT (80 atoms): 17 s on one shared H100.", "rev-vdW-DF2 force constants of an adsorbate by finite differences in our DFT code, 2 runs (80 atoms): 378 to 1,178 s each on 16 vCPUs (AMD EPYC, Intel Xeon)."]}